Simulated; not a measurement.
{"conductor": "Rh (fcc)", "boundary": "Σ5 (001) twist boundary", "disorientation_deg": 36.9, "guest": "W", "series": ["The resistance that guests add to the Σ5 (001) twist boundary of Rh (fcc)", "The resistance that W adds to conductors' grain boundaries"], "method": "Landauer transmission at zero bias between two semi-infinite perfect crystals, from plane-wave PAW DFT in our DFT code, in r²SCAN, PBEsol and LAK (the meta-GGA of Lebeda, Aschebrock and Kümmel), all on one structure. The junction's potential comes from a slab of 140 atoms, with about 15 Å or more of each crystal, k-points that span 38 Å or more, a Gaussian smearing of 0.1 eV and no search for lower electronic states. Each crystal's potential comes from a bulk run of its own. The plane waves fade out smoothly around 450 eV in r²SCAN, 360 eV in PBEsol and 570 eV in LAK. The conductance per area, G, is averaged over the electrons' energies at 300 K, with the atoms at rest, and is summed over 540 inequivalent k-points in r²SCAN, which the program refined. With G₁ and G₂ the perfect crystals' ballistic conductances, the specific resistance is 1/G − (1/G₁ + 1/G₂)/2, a formula that takes the arriving electrons' directions to be randomised. 1 fΩ m² is 10⁻¹⁵ Ω m². Those sizes and methods are of the cell with 2.77 guests per nm². The clean boundary has the same cutoffs, in its own repeat.", "structure_found_by": "The clean boundary is flat, ordered and at 0 K. 1,241 trials on interatomic potentials, ranked by the learned potential PET-MAD, proposed its forms. r²SCAN relaxed the best in a periodic bicrystal, whose boundaries are about 15 Å apart, and this is the lowest that ended soundly, or the simplest that ties with it. It was then set between two perfect crystals at r²SCAN's lattice, which were held at the offset of that bicrystal's grains, and r²SCAN relaxed the 23 Å between them again, in a slab with about 7 Å or more of each. At 1.38 guests per nm², a learned potential proposed the guest's sites, r²SCAN relaxed 10 of them, and the lowest sound one was taken. Each denser cell starts from that site in a smaller repeat, with no new search, so it needn't be the lowest form at its coverage, and whether it would form wasn't calculated. Every cell was relaxed as a bicrystal with guests at one of its two boundaries, whose grains could part and slide, and then between perfect crystals as the clean one was. The guests are an ordered array, and not a random one. The dilute guest had no moment over 0.1 μB, so no cell has spin.", "tests": "On 15 ordered grain boundaries in 11 conductors, 25 Å of each crystal in the slab changed the resistance by at most 0.5%. Relaxing a region about 10 Å thicker around each of those boundaries changed its resistance by at most 2%. As a second code, SIESTA with TBtrans repeated 200 of our smaller ordered boundaries in PBEsol, on the same structures and by the same formula. Of those, 95 had a guest, and 183 were drawn at random. It gave no result on 2 more. Our DFT code's whole resistance differed from SIESTA's by a median 1.3%, and by at most 20%. In seven null tests, in which the guest was the host's own atom in a shaken supercell, the resistance came within 1.5% of the clean boundary's, and our margin for a real change is twice that. Without the refined run, what the guests add in the main method moved by a median 0.2% of the clean boundary's resistance, and by at most 3%, in 51 cells of 19 cases. A null test at copper's coherent twin was then 3.6% off, so without that run the margin is 7% at a boundary that reflects under a tenth.", "lab_check": "We found no usable measurement of what a known amount of an impurity adds to a boundary's resistance. On elemental metals' clean boundaries this method missed its lab check, as in earlier studies, since real polycrystals resisted up to several times as much.", "the_dilute_site": {"about": "In r²SCAN, PBEsol and RPBE, on r²SCAN's structures, scaled to each method's lattice, at a fixed length and at 0 K. A negative energy favours the boundary over the guest's lowest site in the bulk. In 20 tests, twice the area moved such an energy by about 0.04 eV on average (3 to 6% of the mean size), and by 0.2 eV at most. The lab check above isn't of these energies.", "sort": "in place of Rh", "distance_from_the_boundary's_plane_A": 2.9, "segregation_energy_eV": {"r²SCAN": -0.17, "PBEsol": -0.18, "RPBE": -0.16}}, "by_coverage": [{"guests_per_nm2": 1.38, "guests'_spacing_along_their_rows_and_between_those_A": [8.5, 8.5], "doubts": ["Some of these results are doubtful; see the notes after them."], "results": {"r²SCAN": {"specific_resistance_fOhm_m2": 0.439, "conductance_per_fOhm_m2": 1.164, "perfect_crystal's_ballistic_conductance_per_fOhm_m2": 2.38, "percent_of_channels_reflected": 51.1, "percent_that_must_reflect_for_want_of_a_channel_at_the_same_wavevector_of_this_cell": 3.0, "program's_estimate_of_the_k_sum's_error_in_the_conductance_percent": 0.9}, "PBEsol": {"specific_resistance_fOhm_m2": 0.462, "conductance_per_fOhm_m2": 1.131, "perfect_crystal's_ballistic_conductance_per_fOhm_m2": 2.37, "percent_of_channels_reflected": 52.2, "percent_that_must_reflect_for_want_of_a_channel_at_the_same_wavevector_of_this_cell": 3.0, "program's_estimate_of_the_k_sum's_error_in_the_conductance_percent": 1.0}, "LAK": {"specific_resistance_fOhm_m2": 0.414, "conductance_per_fOhm_m2": 1.203, "perfect_crystal's_ballistic_conductance_per_fOhm_m2": 2.4, "percent_of_channels_reflected": 49.9, "percent_that_must_reflect_for_want_of_a_channel_at_the_same_wavevector_of_this_cell": 3.0, "program's_estimate_of_the_k_sum's_error_in_the_conductance_percent": 1.0}}, "clean_boundary's_specific_resistance_fOhm_m2": {"r²SCAN": 0.398, "PBEsol": 0.421, "LAK": 0.375}, "added_resistance_fOhm_m2": {"r²SCAN": 0.041, "PBEsol": 0.041, "LAK": 0.039}, "added_as_percent_of_the_clean": {"r²SCAN": 10, "PBEsol": 10, "LAK": 10}, "agreement": "All 3 methods with a value have it raise the resistance, by 10%.", "in_r²SCAN": {"guest's_neighbours_within_1.25_times_its_shortest_bonds_A": {"Rh": [2.61, 2.61, 2.62, 2.63, 2.66, 2.67, 2.7, 2.71, 2.72, 2.73, 2.73, 2.74]}, "widening_over_the_clean_boundary_A": 0.01, "grains'_slide_from_the_start_A": 0.13, "largest_change_in_a_distance_under_3.5_A_from_the_start_A": 0.11, "guest's_Bader_charge_e": 1.19}, "notes_on_the_results": {"doubts": ["In r²SCAN and PBEsol and LAK this cell or the clean one lacks the second, refined self-consistent run, so their difference is less sure."]}}, {"guests_per_nm2": 2.77, "guests'_spacing_along_their_rows_and_between_those_A": [6.0, 6.0], "doubts": ["Some of these results are doubtful; see the notes after them."], "results": {"r²SCAN": {"specific_resistance_fOhm_m2": 0.496, "conductance_per_fOhm_m2": 1.092, "perfect_crystal's_ballistic_conductance_per_fOhm_m2": 2.38, "percent_of_channels_reflected": 54.1, "percent_that_must_reflect_for_want_of_a_channel_at_the_same_wavevector_of_this_cell": 5.0, "program's_estimate_of_the_k_sum's_error_in_the_conductance_percent": 0.8}, "PBEsol": {"specific_resistance_fOhm_m2": 0.515, "conductance_per_fOhm_m2": 1.066, "perfect_crystal's_ballistic_conductance_per_fOhm_m2": 2.36, "percent_of_channels_reflected": 54.9, "percent_that_must_reflect_for_want_of_a_channel_at_the_same_wavevector_of_this_cell": 5.0, "program's_estimate_of_the_k_sum's_error_in_the_conductance_percent": 0.8}, "LAK": {"specific_resistance_fOhm_m2": 0.474, "conductance_per_fOhm_m2": 1.122, "perfect_crystal's_ballistic_conductance_per_fOhm_m2": 2.4, "percent_of_channels_reflected": 53.2, "percent_that_must_reflect_for_want_of_a_channel_at_the_same_wavevector_of_this_cell": 4.0, "program's_estimate_of_the_k_sum's_error_in_the_conductance_percent": 0.8}}, "clean_boundary's_specific_resistance_fOhm_m2": {"r²SCAN": 0.398, "PBEsol": 0.421, "LAK": 0.375}, "added_resistance_fOhm_m2": {"r²SCAN": 0.098, "PBEsol": 0.094, "LAK": 0.099}, "added_as_percent_of_the_clean": {"r²SCAN": 24, "PBEsol": 22, "LAK": 26}, "agreement": "All 3 methods with a value have it raise the resistance, by 22% to 26%.", "in_r²SCAN": {"guest's_neighbours_within_1.25_times_its_shortest_bonds_A": {"Rh": [2.62, 2.63, 2.64, 2.65, 2.66, 2.66, 2.67, 2.68, 2.74, 2.74, 2.74, 2.74]}, "widening_over_the_clean_boundary_A": 0.02, "grains'_slide_from_the_start_A": 0.67, "largest_change_in_a_distance_under_3.5_A_from_the_start_A": 0.6, "guest's_Bader_charge_e": 1.2}, "notes_on_the_results": {"doubts": ["From its start at the searched site the grains slid by 0.7 Å, and neighbours' distances changed by up to 0.6 Å. So the boundary has changed its form, and the added resistance includes that.", "In r²SCAN and PBEsol and LAK this cell or the clean one lacks the second, refined self-consistent run, so their difference is less sure."]}}], "the_boundary": {"about": "In r²SCAN, for the clean boundary in the periodic bicrystal. A bond joins atoms within 3.24 Å. An atom is disturbed if its neighbours lie, as a root mean square, over a tenth of the shortest bond from their places in either grain.", "lattice_constants_A": [3.801, 3.801, 3.801], "energy_J_m2": 1.203, "excess_volume_A3_per_A2": 0.25, "repeat's_area_A2": 36.1, "the_boundary's_plane_is": "no mirror or glide plane", "disturbed_atoms_per_nm2": 27.7, "net_bonds_missing_per_nm2": 22.2, "shortest_distances_A": {"bicrystal": {"Rh–Rh": 2.46}, "bulk": {"Rh–Rh": 2.69}}}, "structure_at_2.77_guests_per_nm2": {"guest's_place_among_the_atoms_between_counted_from_0": 24, "repeat_in_the_plane_A": [[6.0093, 0.0, 0.0], [0.0, 6.0093, 0.0]], "lower_crystal": {"fills_the_heights_below_A": 2.975, "vectors_A": [[-1.2019, 2.4037, 0.0], [-2.4037, -1.2019, 0.0], [1.8028, -0.6009, 1.9003]], "atoms_A": [["Rh", 4.807, 2.409, 7.726]]}, "atoms_between_A": [["Rh", 1.202, 3.612, 3.921], ["Rh", 4.807, 2.412, 3.927], ["Rh", 2.402, 1.207, 3.927], ["Rh", 0.002, 0.006, 3.927], ["Rh", 3.606, 4.811, 3.926], ["Rh", 3.003, 3.009, 5.823], ["Rh", 0.599, 1.81, 5.823], ["Rh", 4.207, 0.607, 5.817], ["Rh", 1.805, 5.413, 5.823], ["Rh", 5.41, 4.214, 5.823], ["Rh", 6.002, 6.0, 7.717], ["Rh", 2.412, 1.223, 7.718], ["Rh", 3.591, 4.821, 7.717], ["Rh", 4.823, 2.401, 7.718], ["Rh", 1.201, 3.611, 7.722], ["Rh", 4.207, 0.603, 9.634], ["Rh", 2.985, 3.016, 9.634], ["Rh", 1.799, 5.397, 9.634], ["Rh", 0.606, 1.826, 9.637], ["Rh", 5.424, 4.211, 9.636], ["Rh", 4.811, 2.446, 11.525], ["Rh", 2.371, 1.215, 11.534], ["Rh", 0.04, -0.007, 11.538], ["Rh", 3.589, 4.778, 11.546], ["W", 1.2, 3.619, 11.624], ["Rh", 4.215, 0.61, 13.293], ["Rh", 0.545, 1.808, 13.4], ["Rh", 5.401, 4.252, 13.425], ["Rh", 3.01, 2.945, 13.431], ["Rh", 1.853, 5.428, 13.467], ["Rh", 5.277, 2.834, 15.573], ["Rh", 1.742, 1.67, 15.607], ["Rh", 0.454, 5.28, 15.623], ["Rh", 2.881, 4.123, 15.644], ["Rh", 4.089, 0.46, 15.715], ["Rh", 1.083, 3.473, 17.482], ["Rh", 5.905, 1.067, 17.491], ["Rh", 4.684, 4.663, 17.5], ["Rh", 3.502, 2.282, 17.5], ["Rh", 2.279, 5.894, 17.509], ["Rh", 2.882, 4.071, 19.402], ["Rh", 0.486, 5.272, 19.402], ["Rh", 5.3, 2.876, 19.402], ["Rh", 1.682, 1.681, 19.402], ["Rh", 4.094, 0.472, 19.409], ["Rh", 4.689, 4.678, 21.306], ["Rh", 3.49, 2.272, 21.308], ["Rh", 1.086, 3.477, 21.306], ["Rh", 2.289, 5.88, 21.307], ["Rh", 5.894, 1.07, 21.306], ["Rh", 1.686, 1.673, 23.21], ["Rh", 0.485, 5.278, 23.21], ["Rh", 5.293, 2.875, 23.209], ["Rh", 4.091, 0.471, 23.209], ["Rh", 2.888, 4.076, 23.21], ["Rh", 3.489, 2.274, 25.104], ["Rh", 2.288, 5.879, 25.104], ["Rh", 1.086, 3.475, 25.105], ["Rh", 5.893, 1.072, 25.104], ["Rh", 4.692, 4.678, 25.104]], "upper_crystal": {"fills_the_heights_above_A": 26.054, "vectors_A": [[-2.4037, 1.2019, 0.0], [-1.2019, -2.4037, 0.0], [1.8028, 0.6009, 1.9003]], "atoms_A": [["Rh", -0.116, 7.081, 21.303]]}}, "run_times": ["r²SCAN relaxation between two leads, in our DFT code (100 atoms): 15 s on one H200.", "r²SCAN relaxation of a bicrystal and its third vector, in our DFT code (150 atoms): 25 s on one H100.", "r²SCAN relaxation of a bicrystal and its third vector, in our DFT code (150 atoms): 110 s on 32 vCPUs (Intel Xeon).", "r²SCAN relaxation between two leads, in our DFT code, 2 runs (100 to 200 atoms): 301 to 967 s each on 32 vCPUs (AMD EPYC 9755, Intel Xeon).", "r²SCAN transmission in our DFT code, in which at least one calculation stopped for want of memory: 1,127 s on 32 vCPUs (AMD EPYC 9755).", "r²SCAN transmission in our DFT code (280 atoms): 357 s on one H100.", "PBEsol transmission in our DFT code, 2 runs (140 to 280 atoms): 3,286 to 3,321 s each on 32 vCPUs (AMD EPYC, Intel Xeon).", "LAK transmission in our DFT code, in which at least one calculation stopped for want of memory: 451 s on 32 vCPUs (AMD EPYC 9755).", "LAK transmission in our DFT code (280 atoms): 334 s on one H100.", "r²SCAN transmission in our DFT code, 2 runs (140 atoms): 1,880 to 1,943 s each on 32 vCPUs (AMD EPYC 9755, Intel Xeon).", "PBEsol transmission in our DFT code (140 atoms): 151 s on one H100.", "LAK transmission in our DFT code, 2 runs (140 atoms): 3,527 to 4,119 s each on 32 vCPUs (Intel Xeon).", "r²SCAN relaxation of a bicrystal and its third vector, in our DFT code, 2 runs (75 atoms): 55 to 585 s each on 16 vCPUs (AMD EPYC, Intel Xeon)."]}